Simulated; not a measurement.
{"formula": "CaNi4Sn2", "space_group": "I4/mcm", "property": "Bader charges", "method": {"name": "r²SCAN, with Bader's analysis of the density", "program": "our DFT code", "known_error": "In our tests on over 100 crystals, our DFT code's and VASP's mean charges of an element differed by 0.01 e in the median, and by about 0.3 e at most, in perchlorates, where our DFT code's match a calculation with all the electrons."}, "notes": ["A Bader charge is not an oxidation state: in a salt it's usually smaller, and in an alloy it also counts how the atoms share the space.", "Our own script averages the atoms' charges, and gives any maximum of the density on a bond between two like atoms of a non-metal or metalloid to those atoms.", "Electrons between the atoms, as in an electride, count as an atom's unless the density has a maximum there.", "The values leave out spin–orbit coupling."], "structure": {"cell": {"a": 7.652, "c": 7.774}, "sites": [["Ca", "4a", 0, 0, 0.25], ["Ni", "16l", 0.1388, 0.6388, 0.1645], ["Sn", "8h", 0.341, 0.841, 0]], "relaxed_in": "r²SCAN", "starting_structure": "a calculated one from the Materials Project"}, "values": {"mean_charges_e": {"Ca": 1.39, "Ni": -0.4, "Sn": 0.11}, "mean_basin_volumes_Å3": {"Ca": 13.9, "Ni": 14.4, "Sn": 21.1}}, "ground_state": {"method": "r²SCAN", "program": "our DFT code", "energy_above_hull_meV_per_atom": 0, "magnetic_order": "none"}, "run_times": {"this_property": ["Our DFT code, r²SCAN single point with Bader charges (14 atoms, 8×8×8 k-mesh): 46 s on 4 vCPUs (AMD EPYC)."]}}